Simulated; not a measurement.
{"formula": "C17H9F4N", "space_group": "P-1", "property": "band gap", "method": {"name": "HSE06, without phonons or spin–orbit coupling, but for the values that name the coupling", "program": "dft", "known_error": ""}, "notes": ["HSE06's band edges were sought on its k-mesh, at points where the ground state's bands lie at or near their edges, and where its own levels pointed to a narrower gap. So a place that symmetry doesn't fix is usually taken from those bands, and is only rough.", "Coordinates of k are in the reciprocal axes of the conventional cell."], "structure": {"cell": {"a": 5.954, "b": 7.209, "c": 14.386, "alpha": 91.32, "beta": 101.6, "gamma": 93.45}, "sites": [["C", "2i", 0.0189, 0.276, 0.2494], ["C", "2i", 0.0017, 0.2065, 0.7752], ["C", "2i", 0.0521, 0.7353, 0.8487], ["C", "2i", 0.0615, 0.76, 0.5875], ["C", "2i", 0.0742, 0.2634, 0.6117], ["C", "2i", 0.0793, 0.2159, 0.8726], ["C", "2i", 0.1441, 0.6884, 0.433], ["C", "2i", 0.1341, 0.7733, 0.6916], ["C", "2i", 0.1568, 0.1919, 0.4577], ["C", "2i", 0.1437, 0.2743, 0.7157], ["C", "2i", 0.2101, 0.6993, 0.531], ["C", "2i", 0.2245, 0.204, 0.5556], ["C", "2i", 0.2768, 0.7977, 0.8896], ["C", "2i", 0.3577, 0.3521, 0.7625], ["C", "2i", 0.3596, 0.8354, 0.7339], ["C", "2i", 0.4167, 0.3567, 0.8606], ["C", "2i", 0.4304, 0.8481, 0.832], ["H", "2i", 0.0675, 0.3053, 0.1065], ["H", "2i", 0.1935, 0.3269, 0.2807], ["H", "2i", 0.2601, 0.6372, 0.3908], ["H", "2i", 0.2718, 0.1383, 0.4155], ["H", "2i", 0.3327, 0.8066, 0.966], ["H", "2i", 0.3771, 0.6547, 0.5644], ["H", "2i", 0.3927, 0.162, 0.589], ["H", "2i", 0.3949, 0.1019, 0.1365], ["H", "2i", 0.4791, 0.8772, 0.6894], ["N", "2i", 0.2816, 0.2893, 0.9148], ["F", "2i", 0.0567, 0.855, 0.0722], ["F", "2i", 0.2074, 0.8742, 0.2609], ["F", "2i", 0.3778, 0.5677, 0.097], ["F", "2i", 0.4932, 0.5726, 0.2867]], "relaxed_in": "r²SCAN+rVV10", "starting_structure": "a measured one from the Crystallography Open Database"}, "values": {"band_gap_eV": 3.66, "gap_type": "indirect", "valence_top_at": "zone-boundary point k = (0, 0, 0.5)", "conduction_bottom_at": "zone-boundary point k = (0.5, 0, −0.5)", "least_direct_gap_eV": 3.69, "least_direct_gap_at": "near k = (−0.23, 0.01, 0.06)", "band_gap_with_spin_orbit_eV": 3.66}, "ground_state": {"method": "r²SCAN+rVV10", "program": "dft", "energy_above_hull_meV_per_atom": 307, "band_gap_eV": 3.02, "magnetic_order": "none"}, "notes_on_the_results": {"notes": ["Spin–orbit coupling doesn't change the gap in r²SCAN on this structure, and so is taken not to change HSE06's.", "The remaining notes are on the crystal's structure and ground state.", "Its volume ends 8% smaller than in the measured structure from which it began. The calculation leaves out thermal and zero-point expansion."]}, "run_times": {"this_property": ["HSE06 single point with band energies (62 atoms, 12 k-points, bands at 7 k-points): 42 s on 32 vCPUs (Intel Xeon).", "r²SCAN single point, 2 runs (62 atoms): 13 s (24 k-points) and 18 s (80 k-points) on 16 vCPUs.", "r²SCAN single point with band energies, 2 runs (62 atoms, 24 k-points): 17 s (bands at 29 k-points) and 18 s (bands at 52 k-points) on 16 vCPUs.", "r²SCAN+SOC single point with band energies (62 atoms, 24 k-points, with a search for the band edges over many further k-points): 24 s on 16 vCPUs (AMD EPYC).", "Together these used 46 vCPU-minutes.", "Of these, the runs added for a study of the band edges with spin–orbit coupling (methods run: r²SCAN, r²SCAN+SOC) used 24 vCPU-minutes.", "A calculation may also rest on runs that weren't added for it."]}}